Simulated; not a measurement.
{"formula": "AgCdO2", "space_group": "C2/m", "property": "band gap under pressure", "method": {"name": "r²SCAN, from cells of slightly less and more volume with the shape and atoms relaxed, at 0 K", "program": "dft", "known_error": "In our tests of r²SCAN on nine mostly stiff crystals without moments, the gap's dE/d ln V was on average 1.0 eV from the measured one and its dE/dP 7 meV per GPa, though a soft crystal's error per GPa can be many times that."}, "notes": ["The remaining notes are on the crystal's structure and ground state.", "The gap of an oxide of Zn, Cd, In or tetravalent Sn in r²SCAN is often half the real one."], "caution": "The crystal's structure or ground state is in some doubt; see the notes after the results.", "values": {"gap_slope_with_pressure_meV_per_GPa": null, "gap_slope_with_log_volume_eV": null, "least_direct_gap_slope_with_log_volume_eV": null, "hydrostatic_bulk_modulus_GPa": 125}, "structure": {"cell": {"a": 6.722, "b": 9.166, "c": 3.38, "beta": 92.21}, "sites": [["Ag", "2a", 0, 0, 0], ["Ag", "2b", 0, 0.5, 0], ["Cd", "4f", 0.25, 0.25, 0.5], ["O", "4g", 0, 0.2266, 0], ["O", "4i", 0.2499, 0, 0.3726]], "relaxed_in": "r²SCAN", "starting_structure": "a calculated one from the Materials Project"}, "ground_state": {"method": "r²SCAN", "program": "dft", "energy_above_hull_meV_per_atom": 6, "band_gap_eV": 0.08, "magnetic_order": "none"}, "notes_on_the_results": {"notes": ["With 1% less and more volume (steps of 0.01 in ln V), and the shape and atoms relaxed, the pressure changes by +1.28 and −1.22 GPa, which is a bulk modulus of 125 GPa. Each 1% of volume changes a by 0.33%, b by 0.24% and c by 0.44%, and the angles too.", "The r²SCAN gap falls under 0.05 eV, which counts as none, when squeezed, so no slope is given. From the squeezed cell to the stretched one, the conduction bands begin 0.035, 0.080 and 0.124 eV above the top of the valence bands.", "The remaining notes are on the crystal's structure and ground state.", "Only estimates put some other structures of this formula higher, so one may still be lower. They rest partly on a stored DFT result in the DFT code's r²SCAN, and partly on a structure that a learned potential relaxed, and DFT didn't."]}, "run_times": {"this_property": ["r²SCAN relaxation in a fixed cell, 7 runs (8 atoms, 864 k-points): from 5 s (1 step) to 29 s (4 steps) on 16 vCPUs, summing to 2.3 min.", "r²SCAN single point with band energies, 3 runs (8 atoms): from 6 s (432 k-points, bands at 559 k-points) to 13 s (216 k-points, bands at 296 k-points) on 16 vCPUs, summing to 30 s.", "Together these used 45 vCPU-minutes."]}}